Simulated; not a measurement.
{"property": "formation energy and charge levels of a defect in a 2D semiconductor or insulator", "host": "monolayer MoSSe (Janus 2H)", "formula": "MoSSe", "defect": "an adatom of Pt on the S face", "symbol": "Pt_ad", "series": ["Adatoms on the S face, in monolayer MoSSe, with what is put in changing", "Monolayers with Pt as an adatom, with the host changing"], "method": "Plane-wave PAW DFT in our DFT code, on a free-standing monolayer that repeats only in its plane, with no symmetry and no vibrations. r²SCAN+rVV10 made 87 rough relaxations in a cell of 48 sites at one k-point, from different sites, remade bonds, random moves and net spins, and from the lowest neutral shapes among 120 relaxations in a learned potential. The search had no starts from the learned potential PET-MAD. In 3,051 other cases its starts gave a neutral form over 0.1 eV (4% of a typical gap) below the other first starts' in 1.0%, and such a form of another defect in 2.4%. That test covered only neutral states. r²SCAN+rVV10 relaxed the lowest few at each charge in the main cell of 108 sites at Γ, and HSE06, which has no dispersion here, relaxed the lowest few of those, and each charge's shape at the next. r²SCAN+rVV10 also tried HSE06's lowest. rev-vdW-DF2 relaxed only r²SCAN+rVV10's lowest, or failing that HSE06's. Each of these three functionals has its own lattice, which is held. Forces were brought under 0.025 eV/Å. The charges from −2 to +2 were tried. The screened hybrid is a single point on HSE06's structure. It is r²SCAN with a share of exact exchange that follows the sheet's calculated screening, from 6% at short range to 100% at long range. Spin–orbit coupling is only in the values that name it, which are single points with any moment along the normal. Each listed charge's lowest state in the main cell was tested by our DFT code's search for lower electronic states. A charged cell is corrected to a lone defect by our own form of the dielectric-slab correction (after Komsa and others, Phys. Rev. X 4, 031044), with r²SCAN+rVV10's static polarisabilities and the far atoms' potentials.", "lab_check_and_known_error": "This kind missed its lab check for levels, sites and ionisation energies, and passed it for the type of doping. The levels were measured by tunnelling in Mo and W dichalcogenides on substrates, while these sheets are free, and are themselves uncertain by 0.1 to 0.35 eV. With spin–orbit shifts added, HSE06's one-electron levels missed 21 measured depths by 0.30 eV on average (14% of the gap, against a mark of 10%), mostly by being shallower, and ordered 87% of clearly different pairs rightly. Its charge transition levels missed 12 by 0.29 eV (15%), the screened hybrid's by 0.27 (14%), and both ordered only 55% rightly. HSE06 had the measured type of doping in 24 of 26 cases, and the site, shape or spin in 10 of 14, some of them measured on thicker crystals, and two hosts' ionisation energies missed by 3% on average. Before doubtful measurements were set aside those were 25 of 29, 10 of 15 and, for three hosts, 6%. No formation energy was checked against a measurement. In r²SCAN+rVV10, and mostly in Mo and W dichalcogenides, a cell about twice as large moved formation energies and levels by 0.02 eV on average (under 1% of the mean energy or gap), though a shallow carrier's can move by 0.2. In that functional VASP repeated 49 formation energies to 0.02 eV on average (0.7% of their mean size), and 99 levels to under 0.01 eV (0.3% of the gap). In 59 cases from across this kind, a search with three times the starts found an HSE06 state that was over 0.1 eV lower (4% of a typical gap) at 10 of 195 charges, by up to 0.85 eV, though at none in a Mo or W dichalcogenide.", "definitions": "A defect counts as named while its guests stay near their sites and no other atom leaves its own by most of a bond. Other defects of the same atoms, such as swaps, weren't searched in full. Charge transition levels are thermodynamic, between the lowest shapes and spins found at each charge, and include the weakly screened energy of charging a sheet in vacuum. Of the band gaps, only the screened hybrid's and G₀W₀'s have that energy too, so a level just beyond another method's edge (a negative depth) can be inside a free sheet's gap. The screened hybrid's depths can be a few tenths of an eV too large, as its gap is mostly wider than G₀W₀'s and lacks spin–orbit coupling. A substrate or a dielectric would narrow the gap, and make donors and acceptors shallower. A carrier spreads over the cell if its mean weight on the outer half of the atoms is over 60% of that on all. A charge that is only such a carrier isn't counted, and a method that doesn't hold a charge has no value for its levels. A defect that is positive at mid-gap acts as a donor, and one that is negative as an acceptor, while a neutral one may still be a deep trap. There two charges are given where a level lies within 0.1 eV, and a neutral defect's spread carrier counts as given up. The screening length is 2π times the in-plane polarisability. One-electron levels are Kohn–Sham eigenvalues above that method's valence band, aligned by the far atoms with no charge correction. They're among the ten bands on either side of the last filled one, less those that spread over the cell. Without spin or spin–orbit coupling each holds two electrons. HSE06's solid reservoirs have r²SCAN+rVV10's cells, which are scaled to its own minimum unless they hold layers, chains or molecules. In a limit that is rich in one of the host's elements, the monolayer sets the other's, and no further compound is considered. A method in which the monolayer is unstable against its elements has no such limits. Heights count from the bent sheet, and nearest atoms are in Å from the defect's middle, with z along the normal. Moments are Hirshfeld's. A small v is a vacancy.", "notes": ["HSE06 suits metals poorly, so its formation energies that rest on metallic Pt are less sure, though the levels don't rest on that. In HSE06, r²SCAN+rVV10 and rev-vdW-DF2 that metal has a cohesion of about 4.9, 6.1 and 5.9 eV an atom.", "In HSE06 the level to the charge +2 lies well inside the valence band, and isn't listed.", "At the charge -1, r²SCAN+rVV10 didn't hold a further electron at the defect.", "At the charge -2, HSE06 didn't hold a further electron at the defect.", "In HSE06 the charge +1 is stable over less than 0.15 eV, which is within the method's error."], "host_values": {"vacuum": "Energies count from the mean of the two faces' vacuum levels. In HSE06 that of the S face, at positive z, lies 0.78 eV above the Se face's.", "lattice_constants_Å": {"HSE06": [3.215], "r²SCAN+rVV10": [3.237], "rev-vdW-DF2": [3.236]}, "bonds_in_HSE06_Å": {"Mo–S": [2.4], "Mo–Se": [2.5]}, "band_gap_eV": {"HSE06": 2.1, "screened hybrid": 2.59, "r²SCAN+rVV10": 1.67, "rev-vdW-DF2": 1.61, "r²SCAN+rVV10 with spin–orbit coupling": 1.6, "G₀W₀ from r²SCAN, on HSE06's structure": 2.33}, "valence_band_from_the_vacuum_eV": {"HSE06": -6.07, "screened hybrid": -6.33, "r²SCAN+rVV10": -5.88, "rev-vdW-DF2": -5.86, "r²SCAN+rVV10 with spin–orbit coupling": -5.82}, "static_screening_length_in_r²SCAN+rVV10_Å": 46.3, "formation_energy_eV_per_formula_unit": {"HSE06": -2.58, "r²SCAN+rVV10": -2.38, "rev-vdW-DF2": -2.23}}, "formation_energy_when_neutral_eV": {"from fcc Pt": {"HSE06": 2.47, "r²SCAN+rVV10": 2.86, "rev-vdW-DF2": 2.68}}, "energy_released_as_the_free_neutral_atom_joins_the_sheet_eV": {"HSE06": 2.38, "r²SCAN+rVV10": 3.24, "rev-vdW-DF2": 3.22}, "charge_with_the_Fermi_level_at_mid_gap": {"HSE06": "0", "screened hybrid": "0", "r²SCAN+rVV10": "0", "rev-vdW-DF2": "0"}, "charges_stable_within_the_gap": {"HSE06": [1, 0], "screened hybrid": [1, 0]}, "charge_transition_levels": [{"transition": "(+1/0)", "from_the_vacuum_eV": {"HSE06": -5.96, "screened hybrid": -6.0, "r²SCAN+rVV10": -5.97, "rev-vdW-DF2": -6.02, "r²SCAN+rVV10 with spin–orbit coupling": -5.92}, "above_the_valence_band_eV": {"HSE06": 0.11, "screened hybrid": 0.34, "r²SCAN+rVV10": -0.09, "rev-vdW-DF2": -0.16, "r²SCAN+rVV10 with spin–orbit coupling": -0.1}, "below_the_conduction_band_eV": {"HSE06": 2.0, "screened hybrid": 2.25, "r²SCAN+rVV10": 1.76, "rev-vdW-DF2": 1.78, "r²SCAN+rVV10 with spin–orbit coupling": 1.7}}], "agreement_of_the_methods": "HSE06, r²SCAN+rVV10 and rev-vdW-DF2 agree on the sign of the formation energy from the elements, and span 0.39 eV, or 14% of the largest. HSE06, screened hybrid, r²SCAN+rVV10 and rev-vdW-DF2 agree on its charge at mid-gap. From the vacuum, the 4 functionals' (+1/0) levels span 0.06 eV, or 3% of HSE06's gap.", "states": [{"charge": 1, "method": "HSE06", "net_spin_μB": 1, "structure": "One Pt lies 1.25 Å beyond the sheet's outer plane of atoms, in line with a site of Mo along the normal, with 3 S at 2.33 Å and 1 Mo at 2.70 Å.", "largest_moments_μB": ["Pt 0.32", "Mo 0.08", "Mo 0.08", "Mo 0.07", "Mo 0.07", "Mo 0.07", "Mo 0.07"], "Bader_charges_e": ["Pt +0.15"], "one_electron_levels_in_the_gap_eV": {"HSE06": ["0.66: down, empty, 39% on Mo, 30% on S, 24% on Pt, 7% on Se"], "r²SCAN+rVV10 with spin–orbit coupling": ["0.01: filled", "0.22: empty", "1.50: empty"]}, "charge_correction_eV": 0.81, "nearest_atoms": ["Pt 0.00 0.00 2.91", "S 0.00 1.98 1.68", "S 1.71 -1.00 1.68", "S -1.72 -1.00 1.68", "Mo 0.00 0.00 0.21"]}, {"charge": 0, "method": "HSE06", "net_spin_μB": 0, "structure": "One Pt lies 1.20 Å beyond the sheet's outer plane of atoms, in line with a site of Mo along the normal, with 3 S at 2.30 Å and 1 Mo at 2.68 Å.", "Bader_charges_e": ["Pt +0.05"], "one_electron_levels_in_the_gap_eV": {"HSE06": ["0.13 (×2): filled, 41% on Mo, 29% on Pt, 20% on S, 9% on Se", "0.23: filled, 42% on Mo, 30% on S, 21% on Pt, 7% on Se"], "r²SCAN+rVV10 with spin–orbit coupling": ["0.04 (×2): filled", "0.15 (×2): filled", "0.28 (×2): filled"]}, "nearest_atoms": ["Pt 0.00 0.00 2.86", "S 0.00 1.99 1.71", "S -1.73 -1.00 1.71", "S 1.73 -1.00 1.71", "Mo 0.00 0.00 0.19"]}], "lowest_neutral_shapes_of_the_search": [{"method": "r²SCAN+rVV10, roughly, in the small cell", "above_the_lowest_eV": 0.0, "net_spin_μB": 0, "structure": "One Pt lies 1.18 Å beyond the sheet's outer plane of atoms, in line with a site of Mo along the normal, with 3 S at 2.29 Å and 1 Mo at 2.67 Å."}, {"method": "r²SCAN+rVV10, roughly, in the small cell", "above_the_lowest_eV": 0.55, "net_spin_μB": 0, "structure": "One Pt lies 2.03 Å beyond the sheet's outer plane of atoms, in line with a site of S along the normal, with 1 S at 2.06 Å."}, {"method": "r²SCAN+rVV10, roughly, in the small cell", "above_the_lowest_eV": 0.64, "net_spin_μB": 0, "structure": "One Pt lies 1.07 Å beyond the sheet's outer plane of atoms, in a hollow, with 3 S at 2.25 (×2) and 2.28 Å and 3 Mo at 3.13 and 3.18 (×2) Å."}], "run_times": ["r²SCAN+rVV10 single point in our DFT code (48 atoms): 18 s on 4 vCPUs (AMD EPYC).", "r²SCAN+rVV10 rough relaxations of the search, up to eight in turn, in our DFT code, 16 runs (49 atoms): 145 to 1,946 s each on 4 vCPUs (AMD EPYC 9755).", "relaxations with a learned potential, and not DFT (49 atoms): 6 s on one shared H100.", "r²SCAN+rVV10 single point in our DFT code, 5 runs (108 to 109 atoms): 34 to 223 s each on 16 vCPUs (AMD EPYC, AMD EPYC 9755).", "r²SCAN+rVV10 relaxation in our DFT code, 10 runs (109 atoms): 117 to 567 s each on 16 vCPUs (AMD EPYC 9755).", "HSE06 single point in our DFT code (108 atoms): 18 s on one H200.", "HSE06 relaxation in our DFT code, 4 runs (109 atoms): 14 to 19 s each on one H100.", "HSE06 search for a lower electronic state in our DFT code, 3 runs (109 atoms): 39 to 160 s each on one H100.", "r²SCAN+rVV10 search for a lower electronic state in our DFT code, 3 runs (109 atoms): 527 to 1,539 s each on 16 vCPUs (AMD EPYC 9755).", "screened hybrid single point in our DFT code (108 atoms): 28 s on one H200.", "screened hybrid single point with a search for a lower electronic state in our DFT code, 3 runs (109 atoms): 55 to 127 s each on one H100.", "rev-vdW-DF2 single point in our DFT code (108 atoms): 30 s on 16 vCPUs (AMD EPYC).", "rev-vdW-DF2 relaxation with a search for a lower electronic state in our DFT code, 3 runs (109 atoms): 122 to 307 s each on 16 vCPUs (AMD EPYC 9755).", "r²SCAN+rVV10 spin–orbit single point in our DFT code (108 atoms): 14 s on one H200.", "r²SCAN+rVV10 spin–orbit single point with a search for a lower electronic state in our DFT code, 3 runs (109 atoms): 22 to 46 s each on one H100."]}